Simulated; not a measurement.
{"formula": "Ru3AuAl4", "space_group": "Pmmm", "property": "Mössbauer parameters", "of": {"nucleus": "197Au"}, "method": {"name": "r²SCAN", "program": "dft", "known_error": "Those of linear gold(I) were 11 to 38% too small, and those of square-planar gold(III) up to 1.9 mm/s off, most of all where the measured one is near zero."}, "notes": ["Spin–orbit coupling is left out, which can move the gradients at and beside Au. In our tests it moved some heavy elements' by next to nothing, and Bi's in Bi₂Se₃ by over half.", "The line was fitted to shifts from −1.47 to +2.45 mm/s, so one outside that range may be further off."], "values": {"sites": {"Au": {"isomer_shift_mm_per_s": null, "quadrupole_splitting_mm_per_s": 3.67, "Vzz_1e21_V_per_m2": 34.3, "asymmetry": 0.24, "Vzz_axis": "along a"}}}, "structure": {"cell": {"a": 3.087, "b": 4.198, "c": 8.479}, "sites": [["Ru", "1a", 0, 0, 0], ["Ru", "2r", 0, 0.5, 0.2602], ["Au", "1c", 0, 0, 0.5], ["Al", "1f", 0.5, 0.5, 0], ["Al", "1h", 0.5, 0.5, 0.5], ["Al", "2s", 0.5, 0, 0.2315]], "relaxed_in": "r²SCAN", "starting_structure": "a calculated one from the Alexandria database"}, "ground_state": {"method": "r²SCAN", "program": "dft", "energy_above_hull_meV_per_atom": 0, "magnetic_order": "none"}, "notes_on_the_results": {"notes": ["The parameters are for atoms at rest. Velocities are for the γ ray of 77.3 keV. The splitting has the sign of eQVzz, for the ground level's tabulated quadrupole moment Q of +547 mb (Stone, IAEA, INDC(NDS)-0833, 2021).", "At Au the isomer shift comes out as +3.85 mm/s.", "By Löwdin's projections in the DFT code, Au's d orbitals hold 9.53 electrons, and dxy + dx²−y² − (dxz + dyz)/2 − dz² is −0.06, with z along the axis of Vzz. These counts move charge from anions to cations, so they compare only between sites with like neighbours, and to about 0.03 electron. A positive imbalance makes Vzz more positive, but uneven p orbitals, which aren't counted, often outweigh it.", "The isomer shift is against a source in Pt, from the density at the nucleus by a straight line that is fitted to the measured shifts of 12 sites. It misses those by nearly a fifth of their range, so the shift isn't given as a value."]}, "run_times": {"this_property": ["r²SCAN single point with electric field gradients (8 atoms, 3,458 k-points): 42 s on 4 vCPUs (Intel Xeon).", "r²SCAN single point with electric field gradients on a coarser k-mesh as a check (8 atoms, 1,650 k-points): 25 s on 4 vCPUs (Intel Xeon).", "r²SCAN single point (8 atoms, 792 k-points): 20 s on 4 vCPUs (AMD EPYC).", "Together these used 5.8 vCPU-minutes."]}}